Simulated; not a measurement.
{"material": "amorphous Si₄₉Y₃₀Al₂₁ oxynitride with 32% N", "nominal_atomic_percent": {"Al": 8.39, "N": 19.22, "O": 40.85, "Si": 19.57, "Y": 11.98}, "how_its_cells_were_made": "The learned potential PET-MAD-S 1.6 cooled 6 melts of about 100 atoms (starting temperature 3600 to 4500 K) at 80 to 98 K/ps, with its pressure corrected to DFT's, to 45% of their starting temperature, and then to 300 K in a few ps. VASP, in r²SCAN+rVV10 without spin, then relaxed each glass's atoms and volume at 0 K. Springs kept the hot anions from pairing. So fast a quench leaves more disorder than a real glass has, and the composition may really crystallise or unmix.", "cell": "Number 6 of 6. One cell's values scatter about the glass's.", "atoms_in_the_cell": {"Al": 8, "N": 20, "O": 40, "Si": 20, "Y": 12}, "structure": {"method": "A learned potential's quench, last relaxed in r²SCAN+rVV10 by our DFT code.", "cubic_cell_side_angstrom": 10.727, "positions_angstrom": {"Al": [[3.85, 6.06, 3.04], [4.62, 4.05, 7.57], [1.31, 2.16, 2.56], [0.88, 10.17, 4.26], [1.86, 3.14, 7.41], [1.29, 1.83, 10.2], [10.13, 3.13, 7.39], [9.62, 3.4, 0.92]], "N": [[5.19, 7.32, 6.95], [0.1, 3.54, 2.49], [7.22, 5.98, 0.76], [5.49, 7.96, 1.74], [7.73, 1.09, 5.91], [2.41, 9.29, 4.91], [10.05, 6.64, 1.39], [4.54, 2.28, 8.29], [10.21, 10.32, 5.5], [6.27, 9.24, 4.14], [2.39, 1.77, 1.01], [3.84, 10.4, 2.08], [5.38, 6.53, 4.16], [0.2, 8.52, 3.45], [7.3, 3.56, 4.75], [0.97, 6.73, 5.2], [0.94, 0.36, 2.68], [3.54, 5.33, 8.38], [4.61, 5.38, 1.47], [7.1, 1.36, 8.97]], "O": [[5.24, 6.92, 9.82], [2.79, 4.87, 3.88], [3.15, 3.48, 6.17], [5.79, 10.59, 7.31], [7.57, 6.17, 5.79], [8.28, 8.57, 1.05], [5.25, 2.58, 0.19], [8.7, 4.16, 7.11], [6.32, 1.3, 3.61], [8.14, 3.07, 10.55], [9.5, 4.77, 4.53], [6.07, 4.08, 8.92], [3.38, 0.01, 7.14], [5.48, 4.72, 6.25], [1.44, 0.46, 9.13], [2.6, 2.26, 3.79], [5.08, 9.68, 10.38], [9.7, 2.08, 4.43], [6.4, 10.51, 1.68], [0.66, 2.0, 6.82], [8.65, 0.3, 0.07], [2.55, 7.21, 2.99], [9.97, 4.67, 10.38], [10.51, 8.06, 7.39], [4.83, 3.43, 3.71], [7.79, 7.05, 3.09], [0.62, 4.44, 7.39], [9.53, 1.85, 8.48], [0.39, 6.76, 9.47], [1.96, 3.1, 9.2], [1.62, 5.4, 0.7], [3.08, 7.94, 8.39], [1.76, 9.65, 0.54], [10.37, 2.02, 0.1], [8.38, 3.5, 2.31], [10.12, 9.21, 9.72], [8.33, 10.02, 7.88], [5.11, 1.74, 5.75], [8.47, 7.24, 9.05], [8.51, 10.69, 3.44]], "Si": [[5.85, 2.48, 9.4], [1.68, 7.94, 4.21], [7.33, 0.48, 7.48], [6.24, 7.77, 3.31], [6.9, 10.52, 3.24], [9.08, 0.64, 4.88], [4.34, 6.85, 8.38], [2.26, 0.04, 1.62], [9.48, 3.4, 3.54], [5.06, 9.57, 1.29], [9.97, 7.84, 8.91], [5.84, 6.22, 5.84], [6.56, 2.09, 5.06], [4.6, 1.06, 7.17], [8.2, 4.63, 5.63], [8.4, 7.01, 1.49], [8.68, 1.66, 9.91], [0.19, 5.9, 0.14], [3.38, 3.49, 4.51], [5.58, 6.56, 0.68]], "Y": [[3.07, 9.86, 9.37], [4.42, 9.19, 5.77], [3.31, 4.31, 10.48], [9.69, 7.99, 5.22], [7.93, 5.1, 9.43], [1.5, 6.42, 7.32], [0.74, 5.7, 3.09], [10.31, 9.54, 1.34], [10.6, 10.68, 7.73], [4.52, 1.8, 2.09], [6.52, 4.61, 2.76], [7.48, 9.46, 9.94]]}}, "density": {"method": "The volume that VASP's r²SCAN+rVV10 gave after the learned potential's quench.", "known_error": "It was 4% from the measured density (root mean square) in 45 oxide glasses and dense films.", "g_per_cm3": 3.72}, "thermal_conductivity": {"method": "Calculated by the harmonic theory of Allen and Feldman, in r²SCAN+rVV10 without spin, by our plane-wave PAW DFT code. That relaxed the cell's atoms again at its volume, to 0.003 eV/Å, and found its force constants by perturbation theory, at 500 eV and Γ. They were interpolated to 4×4×4 wavevectors, with the long-ranged forces of the Born charges. A mode's diffusivity sums its couplings to the others by the heat flux, and we gave that sum's delta function a Gaussian's standard deviation of 1.5 meV, which is four spacings of the lower half of the modes. The modes have Bose–Einstein statistics, and the structure is frozen at every temperature. Anharmonicity, the long free paths of sound waves, any electrons' heat and a film's interfaces are left out.", "known_error": "It usually reads low, and it failed its check on films. For about 55 bulk oxide glasses at room temperature, it gave a median 0.8 of the measured value, and 0.65 to 1.1 for eight in ten. About a quarter of those were measured as diffusivities, which we multiplied by our own heat capacities. For 19 oxide and nitride films the median was 0.8 too, but that range was 0.5 to 1.6, and it predicted the changes between one laboratory's films no better than assuming none. In–Zn and In–Ga–Zn oxides read 0.45 to 0.75, and no oxide of Hf or Zr could be checked. Other temperatures are nearly unchecked, and the cold values can be much lower still, as Si₃N₄'s was at 100 K.", "at_300_k_w_per_m_k": 0.85, "along_x_y_and_z_at_300_k_w_per_m_k": [0.85, 0.808, 0.892], "by_temperature_w_per_m_k": {"100 K": 0.403, "150 K": 0.569, "200 K": 0.69, "250 K": 0.781, "300 K": 0.85, "400 K": 0.943, "500 K": 1.0, "600 K": 1.04}}, "dielectric_response": {"method": "Perturbation theory in r²SCAN+rVV10 by our DFT code, on a shifted 2×2×2 mesh, with the ions' part from the harmonic modes at Γ. One soft mode can dominate that part in a cell.", "known_error": "These weren't themselves checked against measurements. In 356 oxide cells both constants were a median 2% above those of a method in VASP, whose static constant erred by about 25% against measured oxides. That one was 1.6 to 1.8 times too high for five of nine films with much La or Zr, and only 0.4 to 0.6 of the four highest measured constants, those of Nb₂O₅, SrTa₂O₆, LaLuO₃ and a bismuth borate.", "electronic_dielectric_constant": 3.52, "static_dielectric_constant": 11.1, "mean_born_charges_e": {"Al": 2.73, "N": -2.4, "O": -2.03, "Si": 3.16, "Y": 3.67}}, "run_times": ["r²SCAN+rVV10 relaxation, perturbation theory with a field and Allen–Feldman sums in our DFT code (100 atoms): 444 s on 16 vCPUs (AMD EPYC)."]}